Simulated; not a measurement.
{"material": "amorphous SiO₂/largely crystalline HfO₂ with an oxide layer of 75% V and 25% Sr", "family": "dipole layers between amorphous silica and largely crystalline hafnia", "design": {"dopant": "V", "codopant": "Sr", "share": 25}, "added_cations_1e14_per_cm2": {"Sr": 1.81, "V": 5.44}, "method": "Learned potentials made this structure. NEP89 quenched the two films, and PET-MAD relaxed them, and then, with every mass set to 25 u, melted the middle of the stack at 5000 K, held it at 3200 K for 4.5 ps, cooled it to 1400 K in 9 ps and then to 100 K, and relaxed it. r²SCAN at 500 eV (PAW, Γ point, dipole correction) then relaxed it for up to 12 steps, towards 0.12 eV/Å. Atoms tagged 0 stayed where the potentials put them, and those tagged 2 moved as one body. The undoped stacks' and crystalline oxides' values were calculated beforehand in the DFT code, with the same PAW files. A threshold shift is the vacuum step of a blank, which is the same stack with a layer of HfO₂, less this stack's.", "check_against_measurements": "This method missed its check: for six elements, differences between mean shifts were 0.32 V off, where 0.25 was allowed and predicting no change gives 0.44. That supports a large change's direction, and not its size. The other quantities are unchecked. Measured with Sr alone, in other stacks: the most negative of five caps of unknown dose (Kirsch et al., Applied Physics Letters, 2008), whose shifts were 0.25 to 0.6 V in size (Sivasubramani et al., VLSI Symposium 2007). No measured shift was compared for V.", "limits": "There is no silicon channel, gate metal or fixed charge, and the layer was put at the interface by hand. The potentials have no explicit long-range electrostatics. PET-MAD's energies favour large dipoles more than r²SCAN's do, so it probably exaggerates differences between layers. The slab's free faces can set its gap. The melt's height is fixed by an assumed volume for each oxide, which the added thickness mostly repeats.", "note": "This is one small glass. Its step scatters from glass to glass by 0.6 to 1.2 V, depending on the layer, so only the mean of many is a prediction. A state's shares are as the DFT code divides it among the atoms, and another division would give other shares.", "zero_of_the_shifts": "The blank only adds HfO₂ to HfO₂, which should shift nothing, yet its vacuum step lies 0.26 ± 0.05 V from that of the stack with no layer, for an unknown cause. So the zero of these shifts is unsure by about that much, and those from the blank were mostly more negative than the measured ones.", "threshold_shift_of_all_cells_V": {"mean": -0.378, "standard_error": 0.071, "cells": 126, "mean_from_the_stack_with_no_layer": -0.111}, "r2SCAN": {"vacuum_step_hafnia_less_silica_eV": -2.684, "slab_gap_eV": 1.242, "highest_filled_state_shares": {"O": 0.96, "Si": 0.04, "Hf": 0.0, "V": 0.0, "Sr": 0.0}, "lowest_empty_state_shares": {"O": 0.2, "Si": 0.0, "Hf": 0.03, "V": 0.76, "Sr": 0.0}, "threshold_shift_V": 1.191, "largest_force_left_eV_per_angstrom": 0.103, "dopants": {"Sr": {"effective_coordination_number": 7.11, "oxygen_bond_angstrom": 2.624, "share_of_its_oxygens_on_Si": 0.43, "share_of_its_oxygens_on_Hf": 0.43}, "V": {"effective_coordination_number": 3.78, "oxygen_bond_angstrom": 1.723, "share_of_its_oxygens_on_Si": 0.08, "share_of_its_oxygens_on_Hf": 0.67}}, "Si_O_Si_bridges": 46, "oxygens_on_one_Si": 5, "O_O_bonds": 0}, "HSE06_on_that_structure": {"vacuum_step_hafnia_less_silica_eV": -2.856, "slab_gap_eV": 2.648}, "structure_from_the_learned_potentials": {"cell_angstrom": [10.5, 10.5, 30.0], "elements": "O Si Si O O Si Si O O Si O O Si O O O O O Si O O O O O O O O O Si O O Si O O O Si Si O O O Si O O O Si O O Si O O Si Si Si O Si O O O O Si O O Si Si Si O Si Si O O O O Hf Hf O Hf Hf O O O Hf Hf O O O O O O O O O O Hf O O O Hf Hf Hf O O O O O O Hf O Hf O O O O O O O O O Hf Hf Hf O O O Hf O O O Hf O O Hf Hf Hf O O Hf O O Hf O O Hf O Hf V O Sr O V V O O O V O O O O V O O Sr V O O O O O O", "tags": "1000101111101001001100001010101011101111000010000101110001101010001001101211121122121222121222211212211122211212112222212111111212112122221111221111111111111111111111111", "positions_angstrom": [[10.145, 10.488, 10.173], [2.773, 7.508, 6.2], [5.548, 6.995, 7.004], [3.584, 1.217, 7.945], [2.865, 0.688, 10.594], [3.217, 6.475, 8.711], [0.108, 5.015, 10.63], [2.917, 2.712, 12.237], [5.16, 6.833, 11.967], [6.687, 7.145, 11.418], [7.603, 2.603, 9.29], [2.497, 7.604, 7.8], [2.431, 1.161, 12.086], [8.548, 8.969, 6.042], [0.393, 4.509, 6.779], [6.543, 8.153, 10.197], [6.854, 7.806, 7.516], [10.115, 5.268, 9.142], [4.059, 0.791, 9.436], [7.8, 5.757, 15.758], [9.142, 8.653, 8.613], [6.147, 5.694, 6.243], [2.276, 0.732, 5.813], [8.913, 0.657, 7.58], [1.462, 4.116, 10.744], [10.33, 0.14, 5.435], [0.78, 1.16, 12.194], [8.212, 4.478, 7.486], [10.202, 10.462, 11.811], [4.796, 1.503, 5.663], [9.418, 4.178, 11.419], [2.027, 4.667, 6.733], [3.059, 6.612, 10.268], [8.914, 0.165, 12.771], [5.193, 1.786, 9.952], [0.05, 9.358, 9.033], [5.878, 3.23, 9.64], [0.269, 9.001, 12.278], [2.888, 0.492, 13.494], [2.508, 7.785, 12.287], [6.69, 4.342, 6.943], [7.545, 0.778, 5.319], [4.416, 7.71, 6.048], [2.776, 3.269, 6.323], [6.2, 9.72, 10.356], [5.593, 3.934, 8.086], [2.401, 5.958, 5.765], [9.656, 5.201, 7.594], [9.346, 6.672, 6.984], [7.611, 4.788, 13.145], [8.824, 0.057, 6.047], [3.065, 4.002, 11.225], [1.073, 7.863, 11.462], [1.003, 8.349, 9.907], [1.202, 10.078, 6.14], [2.55, 5.073, 8.221], [4.798, 6.534, 8.365], [0.375, 6.379, 11.48], [4.245, 4.018, 10.193], [6.364, 1.635, 6.076], [6.537, 3.674, 11.111], [6.475, 1.238, 7.658], [7.798, 4.538, 11.534], [3.366, 1.736, 6.43], [7.773, 1.135, 8.642], [0.888, 9.844, 7.731], [3.583, 6.662, 11.8], [8.456, 7.984, 7.308], [6.737, 3.186, 5.831], [3.151, 5.193, 12.387], [7.458, 10.489, 9.715], [1.851, 8.677, 5.547], [4.569, 3.434, 20.601], [4.54, 2.208, 24.255], [10.011, 7.381, 20.421], [7.997, 3.359, 20.567], [1.139, 8.637, 20.586], [2.789, 1.06, 24.679], [3.964, 10.348, 15.87], [8.048, 1.981, 19.049], [2.787, 10.125, 23.152], [6.292, 10.124, 23.15], [9.801, 2.213, 20.803], [4.54, 3.461, 22.673], [1.288, 2.018, 19.254], [6.292, 8.751, 24.62], [9.79, 8.75, 24.631], [8.051, 8.713, 22.669], [1.765, 7.192, 15.642], [2.788, 6.312, 24.68], [4.892, 4.603, 18.949], [4.54, 0.736, 22.864], [9.787, 4.87, 23.156], [8.039, 5.989, 22.86], [6.291, 1.059, 24.678], [2.773, 9.922, 21.05], [8.177, 8.658, 20.421], [4.539, 7.458, 24.252], [4.306, 8.407, 20.49], [1.032, 8.712, 22.669], [8.042, 3.463, 22.672], [9.769, 9.894, 21.011], [6.34, 4.58, 21.08], [7.871, 4.846, 19.06], [1.039, 0.74, 22.863], [2.786, 4.872, 23.158], [4.538, 5.986, 22.866], [0.931, 3.531, 20.537], [4.013, 9.333, 18.833], [6.291, 3.5, 24.626], [8.451, 8.764, 15.284], [8.042, 0.739, 22.86], [0.506, 4.41, 18.706], [2.635, 7.362, 20.412], [1.038, 3.461, 22.676], [2.785, 8.752, 24.62], [6.289, 6.311, 24.679], [8.042, 2.206, 24.254], [6.289, 4.873, 23.155], [1.124, 2.794, 17.223], [4.541, 8.711, 22.669], [5.642, 8.665, 14.488], [3.742, 1.814, 20.019], [2.89, 0.444, 18.933], [1.26, 9.999, 15.49], [6.388, 9.795, 20.82], [9.738, 4.742, 20.964], [8.041, 7.458, 24.251], [5.852, 7.094, 20.127], [9.785, 3.498, 24.63], [9.911, 0.863, 19.298], [7.318, 9.465, 13.44], [1.036, 7.46, 24.253], [2.758, 4.346, 21.007], [9.786, 6.307, 24.681], [9.79, 10.12, 23.154], [9.789, 1.055, 24.681], [1.037, 5.987, 22.865], [7.78, 7.604, 16.713], [2.624, 1.444, 17.159], [1.306, 4.58, 16.102], [9.616, 5.911, 19.112], [2.789, 3.501, 24.631], [1.039, 2.206, 24.258], [2.411, 0.584, 15.263], [6.314, 8.957, 17.034], [9.424, 0.682, 15.283], [1.326, 2.064, 15.193], [5.603, 9.795, 15.71], [8.62, 4.955, 14.539], [5.675, 0.865, 18.361], [10.009, 6.65, 17.199], [7.569, 7.697, 12.644], [6.171, 5.727, 19.045], [6.758, 0.379, 15.019], [10.153, 5.869, 14.345], [10.078, 1.614, 17.385], [7.551, 5.937, 10.775], [0.61, 6.153, 15.887], [4.797, 9.853, 9.515], [8.209, 10.098, 19.033], [1.004, 3.791, 13.574], [6.735, 0.781, 19.531], [6.136, 10.047, 11.94], [6.318, 2.058, 20.747], [6.122, 6.354, 17.538], [1.001, 9.935, 19.02], [9.186, 3.446, 14.923], [8.178, 7.462, 18.75]]}, "structure_after_r2SCAN": {"cell_angstrom": [10.5, 10.5, 30.0], "elements": "O Si Si O O Si Si O O Si O O Si O O O O O Si O O O O O O O O O Si O O Si O O O Si Si O O O Si O O O Si O O Si O O Si Si Si O Si O O O O Si O O Si Si Si O Si Si O O O O Hf Hf O Hf Hf O O O Hf Hf O O O O O O O O O O Hf O O O Hf Hf Hf O O O O O O Hf O Hf O O O O O O O O O Hf Hf Hf O O O Hf O O O Hf O O Hf Hf Hf O O Hf O O Hf O O Hf O Hf V O Sr O V V O O O V O O O O V O O Sr V O O O O O O", "tags": "1000101111101001001100001010101011101111000010000101110001101010001001101211121122121222121222211212211122211212112222212111111212112122221111221111111111111111111111111", "positions_angstrom": [[10.166, 10.533, 10.13], [2.773, 7.508, 6.2], [5.548, 6.995, 7.004], [3.584, 1.217, 7.945], [2.878, 0.746, 10.614], [3.217, 6.475, 8.711], [0.101, 5.06, 10.628], [2.898, 2.801, 12.241], [5.144, 6.908, 12.038], [6.671, 7.226, 11.497], [7.609, 2.599, 9.3], [2.497, 7.604, 7.8], [2.427, 1.253, 12.085], [8.548, 8.969, 6.042], [0.393, 4.509, 6.779], [6.513, 8.186, 10.24], [6.854, 7.806, 7.516], [10.115, 5.268, 9.142], [4.057, 0.828, 9.438], [7.742, 6.134, 15.714], [9.142, 8.653, 8.613], [6.147, 5.694, 6.243], [2.276, 0.732, 5.813], [8.913, 0.657, 7.58], [1.467, 4.184, 10.751], [10.33, 0.14, 5.435], [0.784, 1.211, 12.173], [8.212, 4.478, 7.486], [10.211, 10.531, 11.759], [4.796, 1.503, 5.663], [9.425, 4.243, 11.459], [2.027, 4.667, 6.733], [3.078, 6.644, 10.27], [8.905, 0.31, 12.67], [5.194, 1.818, 9.962], [0.05, 9.358, 9.033], [5.911, 3.245, 9.632], [0.226, 9.06, 12.26], [2.882, 0.628, 13.518], [2.486, 7.848, 12.279], [6.69, 4.342, 6.943], [7.545, 0.778, 5.319], [4.416, 7.71, 6.048], [2.776, 3.269, 6.323], [6.175, 9.754, 10.346], [5.593, 3.934, 8.086], [2.401, 5.958, 5.765], [9.656, 5.201, 7.594], [9.346, 6.672, 6.984], [7.596, 4.786, 13.201], [8.824, 0.057, 6.047], [3.077, 4.07, 11.212], [1.048, 7.911, 11.47], [0.998, 8.358, 9.911], [1.202, 10.078, 6.14], [2.55, 5.073, 8.221], [4.798, 6.534, 8.365], [0.372, 6.414, 11.502], [4.267, 4.067, 10.203], [6.364, 1.635, 6.076], [6.568, 3.729, 11.096], [6.475, 1.238, 7.658], [7.801, 4.593, 11.578], [3.366, 1.736, 6.43], [7.773, 1.135, 8.642], [0.888, 9.844, 7.731], [3.575, 6.733, 11.803], [8.456, 7.984, 7.308], [6.737, 3.186, 5.831], [3.148, 5.26, 12.389], [7.457, 10.492, 9.717], [1.851, 8.677, 5.547], [4.617, 4.09, 20.486], [4.594, 2.83, 24.133], [10.086, 7.968, 20.246], [8.069, 3.972, 20.452], [1.19, 9.202, 20.477], [2.843, 1.682, 24.557], [4.073, 10.744, 15.859], [8.133, 2.582, 18.964], [2.841, 10.748, 23.03], [6.346, 10.746, 23.028], [9.866, 2.817, 20.716], [4.593, 4.083, 22.551], [1.323, 2.57, 19.136], [6.346, 9.373, 24.498], [9.844, 9.372, 24.509], [8.104, 9.335, 22.546], [1.697, 7.55, 15.266], [2.841, 6.934, 24.558], [4.92, 5.367, 18.917], [4.594, 1.359, 22.742], [9.841, 5.492, 23.034], [8.093, 6.611, 22.738], [6.344, 1.681, 24.556], [2.845, 10.548, 20.928], [8.158, 9.212, 20.272], [4.593, 8.081, 24.13], [4.388, 9.036, 20.393], [1.085, 9.335, 22.546], [8.096, 4.085, 22.549], [9.821, 10.468, 20.904], [6.412, 5.234, 20.96], [7.905, 5.447, 18.928], [1.092, 1.362, 22.741], [2.84, 5.494, 23.036], [4.592, 6.608, 22.743], [0.983, 4.117, 20.389], [4.131, 9.954, 18.736], [6.345, 4.123, 24.504], [8.596, 9.158, 15.161], [8.095, 1.362, 22.738], [0.523, 4.944, 18.559], [2.736, 7.979, 20.31], [1.092, 4.084, 22.554], [2.839, 9.374, 24.498], [6.343, 6.933, 24.557], [8.095, 2.829, 24.132], [6.343, 5.495, 23.033], [1.111, 3.214, 17.058], [4.594, 9.333, 22.546], [5.848, 8.831, 14.734], [3.809, 2.494, 19.831], [2.951, 1.026, 18.865], [1.357, 10.319, 15.635], [6.421, 10.464, 20.729], [9.794, 5.35, 20.831], [8.095, 8.081, 24.129], [6.092, 7.833, 20.096], [9.839, 4.121, 24.508], [9.966, 1.404, 19.244], [7.336, 9.666, 13.388], [1.09, 8.082, 24.131], [2.797, 4.96, 20.892], [9.84, 6.929, 24.559], [9.844, 10.743, 23.032], [9.843, 1.678, 24.559], [1.091, 6.609, 22.743], [7.813, 8.062, 16.55], [2.676, 1.923, 17.048], [1.314, 4.981, 15.931], [9.678, 6.48, 18.954], [2.843, 4.124, 24.509], [1.092, 2.828, 24.136], [2.472, 0.898, 15.272], [6.577, 9.626, 17.084], [9.503, 1.015, 15.159], [1.331, 2.36, 15.086], [5.725, 10.198, 15.722], [8.559, 5.199, 14.579], [5.763, 1.504, 18.25], [10.019, 7.121, 17.004], [7.529, 7.831, 12.719], [6.265, 6.405, 18.989], [6.784, 0.716, 14.83], [10.044, 6.133, 14.23], [10.117, 1.991, 17.287], [7.57, 6.025, 10.891], [0.572, 6.536, 15.68], [4.779, 9.882, 9.508], [8.234, 10.685, 18.963], [1.034, 4.108, 13.495], [6.795, 1.414, 19.442], [6.083, 10.125, 11.924], [6.364, 2.709, 20.636], [6.115, 7.026, 17.484], [1.076, 10.489, 18.932], [9.218, 3.783, 15.136], [8.259, 8.023, 18.589]]}, "run_times": ["melt and quench of 2 cells with the learned potential PET-MAD, 64 runs (169 atoms): 2,301 to 7,429 s each on 4 vCPUs (AMD EPYC, Intel Xeon).", "r²SCAN relaxation, 128 runs (169 atoms): 111 to 795 s each on 16 vCPUs (AMD EPYC, Intel Xeon).", "HSE06 single point, 4 runs (169 atoms): 723 to 1,147 s each on 16 vCPUs (AMD EPYC, Intel Xeon)."]}